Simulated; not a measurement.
{"formula": "La2Au3Si", "space_group": "Pmm2", "property": "relaxed structure and formation energy", "method": {"name": "r²SCAN", "program": "our DFT code", "known_error": "On alloys and other crystals with few anions or none in our tests, it missed measured formation enthalpies by 0.05 eV per atom and volumes by 1.5% on average. Its competing phases and elements may have used any of our builds. Put on one zero, their energies agreed within 0.13 meV per atom in nine of ten, but about one magnetic run in fifty ended in another state."}, "notes": ["A learned potential took the relaxation's first steps, and DFT finished it. No distortion of lower symmetry was looked for, except any that an order of spins or orbitals brings, so the crystal may be unstable against one.", "The values with spin–orbit coupling rest on a further run, with no atom moved. All the others leave it out. In our tests on six compounds, our DFT code and VASP differed by 0.01 eV per atom on average in the coupling's effect on the formation energy.", "The hull is built from a list of measured and predicted phases of these elements, in the same method. Most of those were relaxed by a learned potential and then loosely by DFT, which in a few left the potential's cell as it was.", "In our tests the cohesive energies of 22 transition metals missed by 0.4 eV per atom on average, and a compound carries its elements' errors in proportion.", "The states at the Fermi level are averaged over about 0.1 eV.", "A label such as La1 counts that element's sites, in the structure's order.", "The formation energy is relative to double hcp La, fcc Au and diamond Si."], "values": {"formation_energy_eV_per_atom": -0.885, "energy_above_hull_meV_per_atom": 28, "cohesive_energy_eV_per_atom": 4.68, "band_gap_eV": 0.0, "states_at_fermi_level_per_eV_per_atom": 0.65, "unenhanced_sommerfeld_coefficient_mJ_per_K2_per_mol_of_atoms": 1.52, "density_g_per_cm3": 10.38, "volume_Å3_per_atom": 23.91, "magnetic_order": "none", "formation_energy_with_spin_orbit_eV_per_atom": -0.913, "band_gap_with_spin_orbit_eV": 0.0, "states_at_fermi_level_with_spin_orbit_per_eV_per_atom": 0.6, "dimensions_of_bonding": 3, "is_polar": true, "nearest_neighbours_Å": {"Au–Si": 2.49, "Au–Au": 2.77, "La–Au": 3.2}, "neighbours": {"La1": "8 Au (4 at 3.20, 2 at 3.22 and 2 at 3.43 Å), 4 Si at 3.29 Å and 2 La at 3.99 Å", "La2": "10 Au (4 at 3.26, 4 at 3.32 and 2 at 3.57 Å), 2 Si at 3.27 Å and 2 La at 3.99 Å", "Au1": "2 Si at 2.49 Å (126° apart), 1 Au at 2.77 Å and 6 La (2 at 3.22 and 4 at 3.32 Å)", "Au2": "3 Au at 2.77 Å and 6 La (4 at 3.26 and 2 at 3.43 Å)", "Au3": "1 Si at 2.54 Å, 2 Au at 2.77 Å and 6 La (4 at 3.20 and 2 at 3.57 Å)", "Si": "3 Au (2 at 2.49 and 1 at 2.54 Å) and 6 La (2 at 3.27 and 4 at 3.29 Å)"}, "shortest_distances_of_other_pairs_Å": {"Si–Si": 3.99}, "lowest_mixture_of_other_formulas": [{"formula": "LaAuSi", "space_group": "P6_3/mmc", "share_of_atoms": 0.5, "formation_energy_eV_per_atom": -0.94, "structure_is_by_analogy": true}, {"formula": "LaAu2", "space_group": "P6/mmm", "share_of_atoms": 0.5, "formation_energy_eV_per_atom": -0.885, "structure_is_by_analogy": true}], "energy_above_that_mixture_meV_per_atom": 28}, "structure": {"cell": {"a": 3.987, "b": 4.442, "c": 8.1}, "sites": [["La", "1a", 0, 0, 0], ["La", "1b", 0, 0.5, 0.493], ["Au", "1c", 0.5, 0, 0.3122], ["Au", "1c", 0.5, 0, 0.6548], ["Au", "1d", 0.5, 0.5, 0.8587], ["Si", "1d", 0.5, 0.5, 0.1723]], "relaxed_in": "r²SCAN", "before_relaxation": {"source": "a calculated one from the Alexandria database", "space_group": "Pmm2", "cell": {"a": 3.909, "b": 4.496, "c": 8.188}, "sites": [["La", "1a", 0, 0, 0], ["La", "1b", 0, 0.5, 0.4913], ["Au", "1c", 0.5, 0, 0.3117], ["Au", "1c", 0.5, 0, 0.6537], ["Au", "1d", 0.5, 0.5, 0.8559], ["Si", "1d", 0.5, 0.5, 0.1693]]}}, "notes_on_the_results": {"notes": ["Another structure of this formula, one from Alexandria in space group Fmmm, lies 12 meV per atom below the crystal. That structure has a formation energy of −0.897 eV per atom and 23.9 Å³ per atom, and is listed with 12 atoms in its primitive cell. On its own mesh of k-points, that structure's gap is zero in r²SCAN.", "No lower state came from starting with parallel or opposed spins."]}, "run_times": {"relaxation_and_ground_state": ["The learned potential PET-MAD, first guess at the structure, which DFT may not use (6 atoms): 18 s on 4 vCPUs (AMD EPYC).", "Our DFT code, r²SCAN single point, 11 runs: from 23 s (6 atoms, 216 k-points, light settings) to 75 s (12 atoms, 120 k-points, spin-polarised, light settings) on 4 vCPUs (Intel Xeon), summing to 8.2 min.", "Our DFT code, r²SCAN single point, 2 runs (12 atoms, spin-polarised, light settings): 10 s (140 k-points) and 13 s (108 k-points) on 16 vCPUs (AMD EPYC).", "Our DFT code, r²SCAN relaxation (6 atoms, 280 k-points, 5 steps): 59 s on 4 vCPUs (Intel Xeon).", "Our DFT code, r²SCAN relaxation (6 atoms, 600 k-points, 7 steps): 38 s on 16 vCPUs (Intel Xeon).", "Our DFT code, r²SCAN single point with band energies (6 atoms, 320 k-points, bands at 282 k-points): 16 s on 16 vCPUs (Intel Xeon).", "Our DFT code, r²SCAN single point with density of states (6 atoms, 128 k-points, 1,024-point k-mesh for the density of states): 46 s on 4 vCPUs (Intel Xeon).", "Our DFT code, r²SCAN+SOC single point with density of states (6 atoms, 128 k-points, 1,024-point k-mesh for the density of states): 17 s on 16 vCPUs (AMD EPYC).", "Together these used 66 vCPU-minutes."]}}